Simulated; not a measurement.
{"formula": "Cs2PaIBr5", "space_group": "I4mm", "property": "orbital make-up of the electronic states", "method": {"name": "r²SCAN+rVV10, with Löwdin's projections of the states", "program": "our DFT code", "known_error": "In our tests on 61 crystals, our DFT code and VASP agreed within 0.05 eV on a centre and 1 point on a share nine times in ten, but another choice of orbitals often changes a share by 10 to 60% of itself, and typically moves a centre by 0.1 eV, or by 0.3 for an early metal's d and 0.7 for a metal's p."}, "notes": ["Our DFT code projects the states on free atoms' orbitals, made orthogonal by Löwdin's method, and our own script averages over energy, so counts and shares are approximate.", "A shell's centre is the mean energy of the middle 80% of its filled states, over all its element's atoms, and its marks are the means around their 10% and 90% points. Its count includes its share of the bonds, so a formally empty shell has one too.", "Energies are from the valence-band top, and states are counted down to −12 eV, or −17 for Cs 5p, Pa 6d, I 5p and Br 4p. A shell may have gaps between its marks, so its centre is a mean and needn't be a level. Weight in a distant band can pull a mark far out, and the centre too.", "In reality the 5f states of Pa are much changed by spin–orbit coupling and by correlation, which are left out, so their figures are only a rough guide.", "The shares of the highest filled and the lowest empty state are means over any states that are degenerate with them. Those within 0.3 eV can differ, since a flatter band nearby can outweigh that state.", "The rest of the states lies in shells that aren't named, such as most elements' outer s, or in no orbital, as between the atoms. Most metals' empty p shells aren't projected on, so their neighbours' counts and shares take in part of that weight.", "The empty d shell of Cs isn't projected on, so the other atoms' shares take in part of that weight.", "The d shell of Pa is wide enough to take in part of the neighbours' states, so its weight in the filled states can be too high.", "These states are calculated without spin–orbit coupling, which would split Br 4p, Cs 5p and I 5p.", "The remaining notes are on the crystal's structure and ground state.", "Few compounds of Pa have been made, so a missing competing phase is likelier than usual.", "A partly filled 5f shell has several states in r²SCAN, and a calculation can end in one that is up to 0.1 eV per atom above the lowest, with another gap and another ranking of the magnetic orders.", "r²SCAN puts the filled 5f levels of protactinium too high and the empty ones too low, so the real gap may be much wider than r²SCAN's, as it was by 1.5 to 2 eV in our tests of three dioxides.", "With spin–orbit coupling a gap in r²SCAN+rVV10 is usually too narrow, so it needn't be nearer the real one than the gap without.", "r²SCAN+rVV10 can choose the wrong magnetic order, or give one to a crystal that really has none."], "caution": "The crystal's structure or ground state is in some doubt; see the notes after the results.", "values": {"filled_shells": {"Cs 5p": {"electrons_per_atom": 6.0, "centre_eV": -8.92, "lower_mark_eV": -9.0, "upper_mark_eV": -8.9}, "Pa 6d": {"electrons_per_atom": 2.3, "centre_eV": null, "lower_mark_eV": null, "upper_mark_eV": -3.4}, "Pa 5f": {"electrons_per_atom": 1.9, "centre_eV": -1.28, "lower_mark_eV": -3.4, "upper_mark_eV": 0.0}, "I 5p": {"electrons_per_atom": 5.3, "centre_eV": -2.72, "lower_mark_eV": -4.1, "upper_mark_eV": -2.1}, "Br 4p": {"electrons_per_atom": 5.4, "centre_eV": -3.49, "lower_mark_eV": -4.4, "upper_mark_eV": -2.6}}, "shares_within_0.3_eV_of_the_valence_band_top_percent": {"Pa 5f": 100}, "shares_within_0.3_eV_of_the_conduction_band_bottom_percent": {"Pa 5f": 86, "Br 4p": 9, "I 5p": 2, "the rest": 3}, "shares_of_the_highest_filled_state_percent": {"Pa 5f": 100}, "shares_of_the_lowest_empty_state_percent": {"Pa 5f": 87, "Br 4p": 8, "I 5p": 1, "the rest": 4}}, "structure": {"cell": {"a": 7.898, "c": 11.294}, "sites": [["Cs", "4b", 0, 0.5, 0], ["Pa", "2a", 0, 0, 0.2475], ["I", "2a", 0, 0, 0.516], ["Br", "2a", 0, 0, -0.0001], ["Br", "8c", 0.2498, 0.2498, 0.2533]], "relaxed_in": "r²SCAN+rVV10", "starting_structure": "a calculated one from the Alexandria database"}, "ground_state": {"method": "r²SCAN+rVV10", "program": "our DFT code", "energy_above_hull_meV_per_atom": 5, "magnetic_order": "antiferromagnetic", "kind_of_order_is_decided_in_this_method": false}, "notes_on_the_results": {"notes": ["Part of Pa 6d lies far down, among the s bands, which pull its lower mark down to −15.7 eV, and can pull its centre too, which comes out at −5.62 eV, so neither is given as a value.", "The highest energy at which Cs 5p holds most of the states is −8.84 eV, and the next band begins 3.75 eV above that.", "The remaining notes are on the crystal's structure and ground state.", "The ground state's moments on protactinium are the spins alone, without the orbital moments that spin–orbit coupling brings. The real moments on protactinium, and their order, may be quite different, or they may vanish.", "The magnetic order is undecided, since the lowest states are too close to rank with confidence. The spins lie 7.9 Å or more apart and hardly couple, so they would be paramagnetic at all but the lowest temperatures.", "The gap depends on the order: in r²SCAN+rVV10 and on the same k-points, another state, with a net moment of 1.0 μB per formula unit, has a gap that is 0.08 eV narrower."]}, "run_times": {"this_property": ["Our DFT code, r²SCAN+rVV10 single point with density of states (18 atoms, 48 k-points, 245-point k-mesh for the density of states, spin-polarised): 5.0 min on 16 vCPUs (Intel Xeon)."]}}